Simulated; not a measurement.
{"formula": "HgIn6Te4", "space_group": "P-1", "property": "relaxed structure and formation energy", "method": {"name": "r²SCAN+rVV10", "program": "dft", "known_error": "On compounds with a large volume per atom in our tests, it missed measured formation enthalpies by 0.06 eV per atom and volumes by 1.7% on average. Its competing phases and elements may have used any of our builds. Put on one zero, their energies agreed within 0.13 meV per atom in nine of ten, but about one magnetic run in fifty ended in another state."}, "notes": ["DFT took every step of the relaxation. No distortion of lower symmetry was looked for, except any that an order of spins or orbitals brings, so the crystal may be unstable against one.", "The values with spin–orbit coupling rest on a further run, with no atom moved. All the others leave it out.", "The hull is built from a list of measured and predicted phases of these elements, in the same method. Most of those were relaxed by a learned potential and then loosely by DFT, which in a few left the potential's cell as it was.", "The states at the Fermi level are averaged over about 0.1 eV.", "A label such as In1 counts that element's sites, in the structure's order.", "The formation energy is relative to solid Hg, fcc In and trigonal Te.", "Our list of phases has no other structure of this formula, so none was compared."], "values": {"formation_energy_eV_per_atom": -0.227, "energy_above_hull_meV_per_atom": 98, "cohesive_energy_eV_per_atom": 2.65, "band_gap_eV": 0.0, "states_at_fermi_level_per_eV_per_atom": 0.31, "unenhanced_sommerfeld_coefficient_mJ_per_K2_per_mol_of_atoms": 0.72, "density_g_per_cm3": 6.95, "volume_Å3_per_atom": 30.43, "magnetic_order": "none", "formation_energy_with_spin_orbit_eV_per_atom": -0.223, "band_gap_with_spin_orbit_eV": 0.0, "states_at_fermi_level_with_spin_orbit_per_eV_per_atom": 0.31, "dimensions_of_bonding": 3, "is_polar": false, "nearest_neighbours_Å": {"Hg–In": 2.91, "In–Te": 3.0}, "neighbours": {"Hg": "4 In (2 at 2.91 and 2 at 2.98 Å) [square, angles 73 to 107°]", "In1": "1 Hg at 2.91 Å, 5 Te at 3.02 to 3.22 Å and 1 In at 3.51 Å", "In2": "5 Te at 3.00 to 3.24 Å and 2 In at 3.06 and 3.60 Å", "In3": "1 Hg at 2.98 Å, 4 In (1 at 3.06 and 3 at 3.49 to 3.60 Å) and 4 Te (2 at 3.20 to 3.21 and 2 at 3.67 to 3.68 Å)", "Te1": "7 In (6 at 3.00 to 3.24 and 1 at 3.68 Å)", "Te2": "7 In (6 at 3.02 to 3.22 and 1 at 3.67 Å)"}, "lowest_mixture_of_other_formulas": [{"formula": "In4Te3", "space_group": "Pnnm", "share_of_atoms": 0.636, "formation_energy_eV_per_atom": -0.377, "structure_is_from": "the Materials Project"}, {"formula": "HgIn", "space_group": "R-3m", "share_of_atoms": 0.182, "formation_energy_eV_per_atom": -0.027, "structure_is_from": "the Materials Project"}, {"formula": "InTe", "space_group": "R3m", "share_of_atoms": 0.182, "formation_energy_eV_per_atom": -0.439, "structure_is_by_analogy": true}], "energy_above_that_mixture_meV_per_atom": 98}, "structure": {"cell": {"a": 6.362, "b": 6.349, "c": 8.645, "alpha": 95.02, "beta": 103.96, "gamma": 95.98}, "sites": [["Hg", "1a", 0, 0, 0], ["In", "2i", 0.1989, 0.9772, 0.3382], ["In", "2i", 0.315, 0.5261, 0.6685], ["In", "2i", 0.3175, 0.6836, 0.014], ["Te", "2i", 0.1857, 0.4732, 0.308], ["Te", "2i", 0.319, 0.036, 0.7001]], "relaxed_in": "r²SCAN+rVV10", "before_relaxation": {"source": "a calculated one from the Alexandria database", "space_group": "P-1", "cell": {"a": 6.441, "b": 6.478, "c": 8.857, "alpha": 92.17, "beta": 106, "gamma": 96.96}, "sites": [["Hg", "1a", 0, 0, 0], ["In", "2i", 0.1949, 0.9739, 0.3449], ["In", "2i", 0.3194, 0.5077, 0.6604], ["In", "2i", 0.3224, 0.6815, 0.0075], ["Te", "2i", 0.1691, 0.474, 0.3016], ["Te", "2i", 0.3297, 0.0182, 0.7056]]}}, "notes_on_the_results": {"notes": ["Through their 5 Te, In1 and In2 each share edges with 10 In, and corners with 10 In (In–Te–In 100 to 173°). Through its 4 Te, In3 shares edges with 6 In, and corners with 12 In (In–Te–In 100 to 139°). That count leaves out Hg.", "No moments survive from a start with parallel spins."]}, "run_times": {"relaxation_and_ground_state": ["The learned potential PET-MAD, first guess at the structure, which DFT may not use (11 atoms): 14 s on 4 vCPUs (AMD EPYC).", "r²SCAN+rVV10 single point, 8 runs (11 atoms): from 8 s (32 k-points, spin-polarised) to 18 s (280 k-points) on 16 vCPUs (AMD EPYC), summing to 92 s.", "r²SCAN+rVV10 relaxation, 6 runs (11 atoms): from 14 s (60 k-points, 6 steps) to 60 s (120 k-points, 15 steps) on 16 vCPUs (AMD EPYC), summing to 3.7 min.", "r²SCAN+rVV10 single point with band energies (11 atoms, 144 k-points, bands at 370 k-points): 27 s on 16 vCPUs (AMD EPYC).", "r²SCAN+rVV10 single point with density of states (11 atoms, 75 k-points, 600-point k-mesh for the density of states): 14 s on 16 vCPUs (AMD EPYC).", "r²SCAN+rVV10+SOC single point with density of states (11 atoms, 75 k-points, 600-point k-mesh for the density of states): 84 s on 16 vCPUs (AMD EPYC).", "Together these used 2.0 vCPU-hours."]}}